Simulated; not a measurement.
{"material": "amorphous Sn₄₂Zn₂₇Al₂₅Ga₆ oxide", "nominal_atomic_percent": {"Al": 9.71, "Ga": 2.33, "O": 61.17, "Sn": 16.31, "Zn": 10.49}, "how_its_cells_were_made": "The learned potential PET-MAD-S 1.6 cooled 6 melts of about 99 atoms (starting temperature 3200 to 3500 K) at 71 to 77 K/ps, with its pressure corrected to DFT's, to 45% of their starting temperature, and then to 300 K in a few ps. VASP, in r²SCAN+rVV10 without spin, then relaxed each glass's atoms and volume at 0 K. Springs kept the hot anions from pairing. So fast a quench leaves more disorder than a real glass has, and the composition may really crystallise or unmix.", "cell": "Number 1 of 6. One cell's values scatter about the glass's.", "atoms_in_the_cell": {"Al": 10, "Ga": 2, "O": 63, "Sn": 17, "Zn": 11}, "structure": {"method": "A learned potential's quench, last relaxed in r²SCAN+rVV10 by our DFT code.", "cubic_cell_side_angstrom": 10.759, "positions_angstrom": {"Al": [[5.83, 8.93, 4.9], [2.21, 1.47, 1.35], [7.3, 3.6, 10.72], [5.22, 1.2, 1.53], [4.79, 7.07, 10.14], [4.34, 6.26, 4.52], [1.45, 7.84, 4.82], [9.67, 1.58, 0.79], [5.32, 1.35, 4.79], [1.57, 9.23, 8.0]], "Ga": [[8.55, 4.93, 2.89], [0.06, 10.49, 3.02]], "O": [[5.69, 7.14, 5.25], [3.09, 6.89, 9.7], [0.75, 0.41, 1.38], [9.42, 10.42, 6.63], [7.77, 1.93, 7.49], [7.52, 4.55, 4.43], [9.33, 9.39, 3.26], [5.26, 8.78, 10.35], [7.91, 6.74, 3.34], [7.16, 9.07, 6.25], [7.57, 7.99, 1.1], [5.62, 2.98, 5.6], [0.64, 5.93, 10.18], [1.57, 0.28, 7.49], [8.25, 2.14, 10.64], [8.35, 4.8, 9.83], [8.73, 6.92, 6.93], [6.52, 10.64, 4.38], [0.8, 3.61, 8.68], [6.85, 5.03, 7.06], [3.62, 1.89, 7.85], [9.87, 5.83, 1.82], [0.47, 0.88, 4.37], [0.08, 8.3, 1.0], [1.38, 8.83, 6.27], [0.32, 6.53, 4.64], [1.63, 3.53, 5.68], [9.49, 4.14, 6.59], [7.6, 10.43, 8.82], [4.14, 9.7, 5.08], [3.04, 7.36, 4.15], [6.51, 0.01, 1.34], [2.94, 4.23, 10.5], [9.29, 1.25, 2.49], [2.24, 3.08, 2.16], [5.03, 0.78, 10.11], [5.36, 8.56, 3.12], [1.31, 6.15, 7.29], [3.87, 5.25, 5.82], [5.75, 6.53, 8.81], [10.57, 9.0, 8.59], [10.18, 4.05, 3.68], [10.51, 1.04, 9.8], [2.56, 1.38, 10.35], [5.53, 1.88, 3.14], [3.73, 4.3, 8.12], [3.54, 1.48, 5.21], [3.49, 9.5, 8.19], [10.55, 3.19, 0.79], [8.99, 10.3, 0.49], [2.08, 5.79, 1.88], [5.63, 0.58, 6.69], [5.02, 6.1, 0.83], [8.08, 7.93, 9.33], [1.43, 9.19, 3.53], [6.06, 3.21, 9.45], [3.12, 8.55, 1.18], [3.6, 0.32, 1.8], [4.7, 5.07, 3.24], [1.8, 9.29, 9.9], [4.74, 2.85, 0.95], [7.33, 4.14, 1.69], [8.17, 1.88, 4.95]], "Sn": [[7.19, 9.52, 10.62], [7.62, 0.31, 6.09], [7.66, 3.47, 6.13], [8.75, 8.82, 7.65], [0.63, 4.4, 2.12], [2.04, 5.21, 8.86], [3.53, 3.31, 6.23], [3.66, 10.06, 10.28], [10.72, 9.88, 10.44], [0.35, 5.02, 5.95], [1.73, 7.26, 0.46], [7.7, 6.11, 8.53], [3.78, 4.58, 1.54], [9.23, 7.74, 2.16], [4.11, 2.77, 9.68], [3.59, 0.12, 6.73], [3.43, 9.16, 3.1]], "Zn": [[9.9, 2.21, 4.13], [1.3, 1.79, 8.73], [10.22, 4.29, 9.93], [7.55, 6.46, 5.34], [0.47, 10.64, 5.92], [6.18, 1.27, 8.54], [6.16, 7.08, 2.14], [7.78, 0.09, 2.81], [8.83, 1.32, 8.94], [6.13, 3.68, 3.32], [4.99, 5.67, 7.3]]}}, "density": {"method": "The volume that VASP's r²SCAN+rVV10 gave after the learned potential's quench.", "known_error": "It was 4% from the measured density (root mean square) in 45 oxide glasses and dense films.", "g_per_cm3": 5.54}, "thermal_conductivity": {"method": "Calculated by the harmonic theory of Allen and Feldman, in r²SCAN+rVV10 without spin, by our plane-wave PAW DFT code. That relaxed the cell's atoms again at its volume, to 0.003 eV/Å, and found its force constants by perturbation theory, at 500 eV and Γ. They were interpolated to 4×4×4 wavevectors, with the long-ranged forces of the Born charges. A mode's diffusivity sums its couplings to the others by the heat flux, and we gave that sum's delta function a Gaussian's standard deviation of 1.1 meV, which is four spacings of the lower half of the modes. The modes have Bose–Einstein statistics, and the structure is frozen at every temperature. Anharmonicity, the long free paths of sound waves, any electrons' heat and a film's interfaces are left out.", "known_error": "It usually reads low, and it failed its check on films. For about 55 bulk oxide glasses at room temperature, it gave a median 0.8 of the measured value, and 0.65 to 1.1 for eight in ten. About a quarter of those were measured as diffusivities, which we multiplied by our own heat capacities. For 19 oxide and nitride films the median was 0.8 too, but that range was 0.5 to 1.6, and it predicted the changes between one laboratory's films no better than assuming none. In–Zn and In–Ga–Zn oxides read 0.45 to 0.75, and no oxide of Hf or Zr could be checked. Other temperatures are nearly unchecked, and the cold values can be much lower still, as Si₃N₄'s was at 100 K.", "at_300_k_w_per_m_k": 0.803, "along_x_y_and_z_at_300_k_w_per_m_k": [0.793, 0.807, 0.809], "by_temperature_w_per_m_k": {"100 K": 0.418, "150 K": 0.567, "200 K": 0.673, "250 K": 0.749, "300 K": 0.803, "400 K": 0.871, "500 K": 0.908, "600 K": 0.931}}, "dielectric_response": {"method": "Perturbation theory in r²SCAN+rVV10 by our DFT code, on a shifted 2×2×2 mesh, with the ions' part from the harmonic modes at Γ. One soft mode can dominate that part in a cell.", "known_error": "These weren't themselves checked against measurements. In 356 oxide cells both constants were a median 2% above those of a method in VASP, whose static constant erred by about 25% against measured oxides. That one was 1.6 to 1.8 times too high for five of nine films with much La or Zr, and only 0.4 to 0.6 of the four highest measured constants, those of Nb₂O₅, SrTa₂O₆, LaLuO₃ and a bismuth borate.", "electronic_dielectric_constant": 3.79, "static_dielectric_constant": 13.0, "mean_born_charges_e": {"Al": 2.9, "Ga": 2.93, "O": -2.0, "Sn": 3.96, "Zn": 2.16}}, "run_times": ["r²SCAN+rVV10 relaxation, perturbation theory with a field and Allen–Feldman sums in our DFT code (103 atoms): 568 s on 16 vCPUs (AMD EPYC)."]}